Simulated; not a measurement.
{"material": "amorphous SiO₂/largely crystalline HfO₂ with an oxide layer of 50% Mg and 50% Nb, at 10.9×10¹⁴ cations/cm²", "family": "thinner and thicker dipole layers between amorphous silica and largely crystalline hafnia", "design": {"dopant": "Mg", "codopant": "Nb", "share": 50, "cations": 12}, "added_cations_1e14_per_cm2": {"Mg": 5.44, "Nb": 5.44}, "method": "Learned potentials made this structure. NEP89 quenched the two films, and PET-MAD relaxed them, and then, with every mass set to 25 u, melted the middle of the stack at 5000 K, held it at 3200 K for 4.5 ps, cooled it to 1400 K in 9 ps and then to 100 K, and relaxed it. r²SCAN at 500 eV (PAW, Γ point, dipole correction) then relaxed it for up to 12 steps, towards 0.12 eV/Å. Atoms tagged 0 stayed where the potentials put them, and those tagged 2 moved as one body. The undoped stacks' and crystalline oxides' values were calculated beforehand in the DFT code, with the same PAW files. A threshold shift is the vacuum step of a blank, which is the same stack with a layer of HfO₂, less this stack's. The blank's layer has as many cations as this one. What HSE06 adds to the blank is taken from a blank with eight. No cell was tested for whether bonds still join the silica to the hafnia.", "check_against_measurements": "At this dose the method failed its check. With La, Al and Y, mean shifts from the blank were 0.37 V off, where predicting no shift gives 0.29, though the three came out in the measured order. From the stack with no layer, which wasn't the check's zero, they were 0.20 V off. The measured values were interpolated or scaled from other doses, and the other elements and quantities are unchecked at this one. Measured with Mg alone, in other stacks: −0.2 V (Ritzenthaler et al., ICICDT 2015) and −0.5 V (Sato et al., VLSI Symposium 2008), both at unknown doses. No measured shift was compared for Nb.", "limits": "There is no silicon channel, gate metal or fixed charge, and the layer was put at the interface by hand. The potentials have no explicit long-range electrostatics. PET-MAD's energies favour large dipoles more than r²SCAN's do, so it probably exaggerates differences between layers. The slab's free faces can set its gap. The melt's height is fixed by an assumed volume for each oxide, which the added thickness mostly repeats.", "note": "This is one small glass. Its step scatters from glass to glass by 0.6 to 1.2 V, depending on the layer, so only the mean of many is a prediction. A state's shares are as the DFT code divides it among the atoms, and another division would give other shares.", "zero_of_the_shifts": "The blank only adds HfO₂ to HfO₂, which should shift nothing, yet its vacuum step lies 0.41 ± 0.05 V from that of the stack with no layer, for an unknown cause. So the zero of these shifts is unsure by about that much, and those from the blank were mostly more negative than the measured ones. This layer's mean shift is negative from the blank and positive from the stack with no layer, so the calculation doesn't show which way it moves a threshold.", "threshold_shift_of_all_cells_V": {"mean": -0.16, "standard_error": 0.075, "cells": 128, "mean_from_the_stack_with_no_layer": 0.25}, "r2SCAN": {"vacuum_step_hafnia_less_silica_eV": -1.485, "slab_gap_eV": 1.984, "highest_filled_state_shares": {"O": 0.95, "Si": 0.03, "Hf": 0.0, "Mg": 0.02, "Nb": 0.0}, "lowest_empty_state_shares": {"O": 0.32, "Si": 0.01, "Hf": 0.02, "Mg": 0.01, "Nb": 0.64}, "threshold_shift_V": 0.4, "largest_force_left_eV_per_angstrom": 0.114, "dopants": {"Mg": {"effective_coordination_number": 4.13, "oxygen_bond_angstrom": 1.988, "share_of_its_oxygens_on_Si": 0.62, "share_of_its_oxygens_on_Hf": 0.29}, "Nb": {"effective_coordination_number": 4.67, "oxygen_bond_angstrom": 1.924, "share_of_its_oxygens_on_Si": 0.25, "share_of_its_oxygens_on_Hf": 0.61}}, "Si_O_Si_bridges": 40, "oxygens_on_one_Si": 16, "O_O_bonds": 0}, "structure_from_the_learned_potentials": {"cell_angstrom": [10.5, 10.5, 30.0], "elements": "O O O Si O O Si O O Si Si Si O O Si Si O Si O Si O Si Si Si O O Si O Si O O O Si Si O O Si O O Si O O Si O O O O O O O O O O Si O Si Si O O Si O O O O O O O O Si O O O O O O O Hf Hf Hf Hf Hf Hf O Hf O Hf O O O O Hf O Hf O O O Hf O O Hf O O O O O O Hf Hf O O O O Hf Hf O O O O O O O O O O Hf O O O O O Hf Hf Hf Hf O Hf O Hf O O O O O Hf O Mg Nb Mg Mg O O O O Mg O Nb Mg O O Mg O O O O Nb O O O Nb Nb O O O Nb O O O", "tags": "100100001000001110111101111100100010100001000010111100110001100001110101211222212111111212221122221122111111212121212111212221212211222212121221111111111111111111111111111111111", "positions_angstrom": [[3.858, 6.083, 17.825], [1.394, 6.51, 7.366], [8.62, 4.161, 5.109], [0.637, 6.098, 10.885], [8.257, 10.079, 8.648], [5.277, 7.773, 5.581], [3.845, 8.242, 6.148], [9.301, 0.424, 6.547], [5.054, 7.861, 10.395], [4.896, 7.31, 8.859], [1.675, 0.043, 8.734], [8.517, 4.153, 8.237], [9.757, 8.275, 7.28], [2.667, 0.768, 7.697], [8.323, 9.56, 10.175], [6.914, 1.556, 10.967], [5.995, 1.836, 12.287], [6.628, 7.547, 6.434], [4.753, 5.754, 9.378], [0.629, 0.087, 11.403], [4.057, 2.453, 9.867], [8.182, 6.344, 10.553], [4.367, 3.67, 6.152], [5.226, 6.241, 10.883], [9.771, 9.91, 10.798], [8.342, 2.269, 11.265], [9.466, 2.102, 12.372], [1.301, 6.999, 12.098], [2.022, 5.938, 5.984], [6.277, 7.185, 8.001], [8.152, 7.928, 10.209], [3.202, 4.806, 6.017], [3.911, 0.792, 6.687], [8.727, 9.536, 7.198], [6.542, 2.226, 9.543], [3.847, 7.892, 7.752], [5.67, 7.755, 15.917], [3.892, 2.138, 5.729], [4.679, 3.568, 7.741], [0.535, 7.675, 8.087], [0.061, 2.708, 6.278], [9.389, 3.362, 13.394], [7.195, 4.681, 5.779], [7.486, 8.92, 6.367], [1.434, 8.998, 8.33], [0.747, 5.16, 5.267], [6.767, 7.539, 17.092], [3.81, 9.864, 5.906], [0.271, 7.014, 9.576], [7.166, 10.433, 10.915], [6.796, 6.058, 11.371], [3.779, 3.114, 13.096], [7.202, 4.192, 7.317], [10.064, 4.243, 5.928], [9.491, 6.006, 11.533], [1.515, 6.624, 13.655], [5.148, 2.332, 8.669], [7.341, 6.294, 5.718], [0.371, 0.977, 8.533], [5.21, 2.549, 13.509], [1.874, 0.013, 10.354], [2.702, 7.331, 5.394], [9.688, 4.899, 7.38], [8.979, 2.593, 8.353], [5.714, 4.137, 5.301], [1.407, 4.735, 10.768], [0.236, 5.803, 14.33], [8.282, 5.142, 9.486], [9.943, 1.676, 7.402], [4.262, 5.49, 11.85], [5.21, 1.019, 7.683], [5.476, 6.419, 15.002], [9.974, 0.929, 24.891], [6.332, 4.867, 17.241], [10.376, 7.23, 20.371], [1.225, 3.322, 22.875], [2.977, 4.739, 23.356], [1.224, 2.077, 24.463], [8.23, 7.321, 24.466], [7.896, 9.235, 16.878], [6.476, 4.74, 23.356], [8.26, 3.115, 20.769], [0.362, 1.694, 11.687], [9.946, 5.638, 19.422], [3.025, 4.369, 21.294], [0.204, 6.929, 16.232], [9.509, 6.413, 17.671], [8.236, 8.571, 22.884], [2.644, 5.577, 14.054], [1.226, 5.85, 23.076], [9.977, 9.986, 23.369], [1.228, 8.571, 22.883], [1.387, 3.25, 20.784], [2.192, 2.321, 18.69], [9.98, 8.618, 24.846], [2.976, 8.62, 24.839], [8.226, 2.074, 24.461], [2.974, 3.372, 24.831], [8.654, 0.501, 15.959], [4.695, 2.951, 20.853], [9.975, 3.37, 24.836], [4.725, 0.601, 23.072], [5.986, 3.973, 14.0], [2.815, 7.473, 19.996], [5.719, 7.0, 19.987], [7.863, 3.226, 15.81], [2.734, 4.319, 17.92], [6.147, 5.286, 19.216], [4.728, 5.854, 23.068], [6.274, 0.088, 17.493], [6.473, 3.371, 24.827], [3.011, 9.739, 21.246], [2.974, 9.988, 23.365], [3.053, 0.541, 19.454], [2.981, 6.177, 24.884], [1.182, 4.622, 19.231], [8.228, 0.598, 23.077], [10.153, 2.068, 20.58], [6.204, 9.774, 20.88], [8.228, 5.871, 14.916], [2.975, 0.931, 24.887], [1.199, 0.246, 15.368], [1.224, 0.599, 23.078], [4.723, 3.328, 22.873], [6.475, 9.989, 23.365], [5.391, 1.678, 14.922], [6.477, 6.178, 24.884], [10.117, 9.9, 21.204], [8.232, 3.322, 22.875], [8.228, 5.851, 23.072], [9.888, 0.417, 19.44], [4.647, 8.401, 20.783], [4.724, 2.077, 24.457], [4.729, 7.324, 24.463], [9.976, 6.176, 24.889], [9.977, 4.737, 23.361], [2.926, 1.829, 21.028], [1.228, 7.322, 24.467], [4.562, 4.029, 19.135], [6.478, 8.62, 24.836], [6.352, 4.41, 21.127], [4.727, 8.576, 22.88], [6.473, 0.931, 24.885], [1.151, 8.613, 20.809], [3.993, 10.069, 14.408], [1.59, 4.268, 15.071], [1.601, 1.51, 16.675], [10.097, 9.851, 14.443], [9.192, 5.274, 13.338], [8.136, 4.616, 19.366], [4.203, 9.305, 18.97], [6.32, 9.173, 15.308], [4.268, 8.392, 16.472], [3.194, 3.746, 11.054], [9.444, 8.523, 15.761], [6.849, 4.894, 15.511], [2.228, 9.615, 14.102], [2.735, 3.111, 16.279], [9.142, 0.954, 13.533], [4.403, 5.159, 13.68], [3.345, 0.52, 17.062], [0.871, 9.875, 12.81], [1.495, 7.919, 14.616], [1.526, 7.971, 17.42], [6.605, 0.505, 19.448], [1.281, 10.004, 19.249], [0.349, 2.767, 15.558], [8.339, 9.7, 18.795], [4.864, 0.114, 15.86], [9.134, 2.089, 15.194], [4.902, 1.386, 19.326], [1.47, 5.355, 16.708], [0.077, 1.251, 17.688], [3.204, 7.78, 18.076], [8.126, 1.66, 19.211], [6.555, 1.901, 21.013], [9.982, 4.464, 21.234]]}, "structure_after_r2SCAN": {"cell_angstrom": [10.5, 10.5, 30.0], "elements": "O O O Si O O Si O O Si Si Si O O Si Si O Si O Si O Si Si Si O O Si O Si O O O Si Si O O Si O O Si O O Si O O O O O O O O O O Si O Si Si O O Si O O O O O O O O Si O O O O O O O Hf Hf Hf Hf Hf Hf O Hf O Hf O O O O Hf O Hf O O O Hf O O Hf O O O O O O Hf Hf O O O O Hf Hf O O O O O O O O O O Hf O O O O O Hf Hf Hf Hf O Hf O Hf O O O O O Hf O Mg Nb Mg Mg O O O O Mg O Nb Mg O O Mg O O O O Nb O O O Nb Nb O O O Nb O O O", "tags": "100100001000001110111101111100100010100001000010111100110001100001110101211222212111111212221122221122111111212121212111212221212211222212121221111111111111111111111111111111111", "positions_angstrom": [[3.917, 6.076, 17.835], [1.394, 6.51, 7.366], [8.62, 4.161, 5.109], [0.616, 6.1, 10.887], [8.257, 10.079, 8.648], [5.277, 7.773, 5.581], [3.845, 8.242, 6.148], [9.301, 0.424, 6.547], [5.043, 7.857, 10.396], [4.896, 7.31, 8.859], [1.675, 0.043, 8.734], [8.517, 4.153, 8.237], [9.757, 8.275, 7.28], [2.667, 0.768, 7.697], [8.325, 9.56, 10.173], [6.929, 1.565, 10.966], [6.031, 1.841, 12.298], [6.628, 7.547, 6.434], [4.753, 5.752, 9.368], [0.638, 0.066, 11.392], [4.057, 2.448, 9.863], [8.171, 6.344, 10.55], [4.367, 3.67, 6.152], [5.217, 6.236, 10.875], [9.778, 9.898, 10.787], [8.357, 2.285, 11.26], [9.492, 2.1, 12.356], [1.266, 7.0, 12.108], [2.022, 5.938, 5.984], [6.277, 7.185, 8.001], [8.142, 7.931, 10.22], [3.202, 4.806, 6.017], [3.911, 0.792, 6.687], [8.727, 9.536, 7.198], [6.545, 2.229, 9.543], [3.847, 7.892, 7.752], [5.686, 7.759, 15.918], [3.892, 2.138, 5.729], [4.679, 3.568, 7.741], [0.535, 7.675, 8.087], [0.061, 2.708, 6.278], [9.464, 3.356, 13.385], [7.195, 4.681, 5.779], [7.486, 8.92, 6.367], [1.434, 8.998, 8.33], [0.747, 5.16, 5.267], [6.799, 7.531, 17.074], [3.81, 9.864, 5.906], [0.264, 7.015, 9.573], [7.184, 10.443, 10.926], [6.783, 6.047, 11.36], [3.767, 3.076, 13.06], [7.202, 4.192, 7.317], [10.064, 4.243, 5.928], [9.477, 6.002, 11.529], [1.504, 6.616, 13.659], [5.148, 2.332, 8.669], [7.341, 6.294, 5.718], [0.371, 0.977, 8.533], [5.199, 2.538, 13.497], [1.885, -0.004, 10.35], [2.702, 7.331, 5.394], [9.688, 4.899, 7.38], [8.979, 2.593, 8.353], [5.714, 4.137, 5.301], [1.389, 4.738, 10.774], [0.208, 5.848, 14.371], [8.277, 5.146, 9.482], [9.943, 1.676, 7.402], [4.245, 5.491, 11.84], [5.21, 1.019, 7.683], [5.433, 6.42, 15.016], [10.015, 0.904, 24.902], [6.394, 4.852, 17.25], [10.447, 7.203, 20.377], [1.266, 3.297, 22.887], [3.018, 4.715, 23.368], [1.265, 2.052, 24.474], [8.271, 7.297, 24.478], [7.925, 9.242, 16.87], [6.518, 4.716, 23.367], [8.299, 3.104, 20.77], [0.382, 1.674, 11.672], [9.984, 5.62, 19.432], [3.055, 4.356, 21.298], [0.269, 6.973, 16.265], [9.575, 6.424, 17.684], [8.277, 8.546, 22.895], [2.596, 5.512, 14.007], [1.267, 5.825, 23.087], [10.018, 9.961, 23.38], [1.269, 8.546, 22.894], [1.42, 3.24, 20.792], [2.214, 2.313, 18.678], [10.021, 8.593, 24.857], [3.017, 8.595, 24.85], [8.267, 2.05, 24.472], [3.015, 3.347, 24.843], [8.65, 0.506, 15.935], [4.729, 2.935, 20.858], [10.016, 3.346, 24.848], [4.766, 0.576, 23.084], [5.948, 3.974, 13.991], [2.864, 7.464, 20.015], [5.736, 6.997, 19.97], [7.827, 3.218, 15.726], [2.768, 4.311, 17.922], [6.167, 5.275, 19.219], [4.769, 5.829, 23.079], [6.287, 0.082, 17.492], [6.514, 3.346, 24.838], [3.063, 9.73, 21.261], [3.015, 9.963, 23.377], [3.079, 0.538, 19.452], [3.022, 6.152, 24.896], [1.215, 4.61, 19.227], [8.269, 0.573, 23.088], [10.188, 2.049, 20.587], [6.252, 9.764, 20.867], [8.167, 5.888, 14.859], [3.016, 0.906, 24.899], [1.218, 0.294, 15.303], [1.264, 0.574, 23.09], [4.764, 3.303, 22.884], [6.516, 9.964, 23.376], [5.359, 1.678, 14.915], [6.518, 6.153, 24.895], [10.147, 9.868, 21.218], [8.272, 3.297, 22.886], [8.269, 5.826, 23.084], [9.921, 0.393, 19.463], [4.691, 8.402, 20.792], [4.765, 2.052, 24.468], [4.77, 7.299, 24.474], [10.017, 6.151, 24.9], [10.018, 4.712, 23.372], [2.952, 1.821, 21.026], [1.268, 7.298, 24.479], [4.589, 4.012, 19.138], [6.52, 8.595, 24.848], [6.374, 4.4, 21.132], [4.768, 8.551, 22.892], [6.514, 0.906, 24.897], [1.198, 8.6, 20.828], [4.03, 10.027, 14.391], [1.552, 4.273, 15.105], [1.614, 1.505, 16.663], [10.098, 9.859, 14.417], [9.196, 5.266, 13.343], [8.167, 4.61, 19.384], [4.235, 9.299, 18.976], [6.345, 9.167, 15.296], [4.306, 8.411, 16.498], [3.181, 3.743, 11.046], [9.484, 8.535, 15.764], [6.82, 4.905, 15.492], [2.252, 9.623, 14.069], [2.747, 3.115, 16.274], [9.148, 0.954, 13.51], [4.371, 5.144, 13.667], [3.347, 0.506, 17.038], [0.867, 9.848, 12.797], [1.579, 7.91, 14.621], [1.572, 8.029, 17.446], [6.641, 0.499, 19.441], [1.321, 9.992, 19.297], [0.305, 2.805, 15.656], [8.362, 9.698, 18.786], [4.876, 0.093, 15.847], [9.131, 2.1, 15.171], [4.926, 1.382, 19.336], [1.534, 5.392, 16.721], [0.129, 1.146, 17.695], [3.247, 7.771, 18.1], [8.168, 1.651, 19.216], [6.594, 1.886, 21.008], [10.021, 4.449, 21.241]]}, "run_times": ["melt and quench of 2 cells with the learned potential PET-MAD, 64 runs (177 atoms): 2,523 to 6,088 s each on 4 vCPUs (AMD EPYC, Intel Xeon).", "r²SCAN relaxation, 128 runs (177 atoms): 108 to 919 s each on 16 vCPUs (AMD EPYC, Intel Xeon).", "HSE06 single point, 4 runs (177 atoms): 481 to 632 s each on 16 vCPUs (AMD EPYC)."]}